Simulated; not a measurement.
{"formula": "Zr2Ag2Al", "space_group": "Cmmm", "property": "Bader charges", "method": {"name": "r²SCAN, with Bader's analysis of the density", "program": "our DFT code", "known_error": "In our tests on over 100 crystals, our DFT code's and VASP's mean charges of an element differed by 0.01 e in the median, and by about 0.3 e at most, in perchlorates, where our DFT code's match a calculation with all the electrons."}, "notes": ["A Bader charge is not an oxidation state: in a salt it's usually smaller, and in an alloy it also counts how the atoms share the space.", "Our own script averages the atoms' charges, and gives any maximum of the density on a bond between two like atoms of a non-metal or metalloid to those atoms.", "Electrons between the atoms, as in an electride, count as an atom's unless the density has a maximum there."], "structure": {"cell": {"a": 3.031, "b": 21.492, "c": 3.003}, "sites": [["Zr", "4i", 0, 0.094, 0], ["Ag", "4j", 0, 0.305, 0.5], ["Al", "2c", 0.5, 0, 0.5]], "relaxed_in": "r²SCAN", "starting_structure": "a calculated one from the Alexandria database"}, "values": {"mean_charges_e": {"Zr": 0.89, "Ag": -0.5, "Al": -0.78}, "mean_basin_volumes_Å3": {"Zr": 17.1, "Ag": 21.9, "Al": 19.8}}, "ground_state": {"method": "r²SCAN", "program": "our DFT code", "energy_above_hull_meV_per_atom": 92, "magnetic_order": "none"}, "run_times": {"this_property": ["Our DFT code, r²SCAN single point with Bader charges (5 atoms, 896 k-points): 21 s on 4 vCPUs (AMD EPYC)."]}}